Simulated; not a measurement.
{"formula": "Rb2AgCl3", "space_group": "Pnma", "property": "surface energy and band edges", "of": {"face": "(1 0 1)", "termination": "Rb, with Cl at 1.39 Å, Cl at 1.48 Å and Cl at 2.66 Å beneath it as cut"}, "method": {"name": "r²SCAN+rVV10 on a slab, with HSE06 for the band edges that are marked so", "program": "dft", "known_error": "In our tests on ten faces, ionisation energies were on average 0.4 eV off in HSE06 and 0.8 in r²SCAN, and up to 1.1 and 1.7 too low (MgO), and seven faces' affinities 0.3 and 0.4 eV off on average, and up to 0.9 and 1.2; the surface energy is untested."}, "notes": ["The band edges are the crystal's own, and leave out the face's states in the gap.", "The cut isn't flat, but goes round some atoms.", "The cut breaks 13.6 Rb–Cl (3.26 to 3.41 Å) bonds per nm², for the two new faces together.", "The slab is bare and stoichiometric. A learned potential (PET-OMat) chose its cut and starting positions, from which r²SCAN+rVV10 relaxed it, with its middle held. A reconstruction may have been missed.", "The remaining notes are on the crystal's structure and ground state.", "r²SCAN+rVV10 puts Cu's and Ag's filled d levels too high, so such a compound's gap is typically 1 to 2 eV too narrow, and can close."], "structure": {"cell": {"a": 9.065, "b": 4.446, "c": 17.639}, "sites": [["Rb", "4c", 0.0723, 0.25, 0.2122], ["Rb", "4c", 0.2434, 0.25, 0.9584], ["Ag", "4c", 0.1231, 0.25, 0.6328], ["Cl", "4c", 0.0057, 0.25, 0.4023], ["Cl", "4c", 0.1925, 0.25, 0.7752], ["Cl", "4c", 0.3831, 0.25, 0.5732]], "relaxed_in": "r²SCAN+rVV10", "starting_structure": "a measured one from the Crystallography Open Database", "slab": {"atoms": 72, "thickness_A": 24.2, "surface_cell": {"a": 4.45, "b": 19.83, "gamma": 90.0}}}, "values": {"surface_energy_J_per_m2": 0.29, "ionisation_energy_eV": 4.86, "electron_affinity_eV": 1.36, "ionisation_energy_hse06_eV": 5.56, "electron_affinity_hse06_eV": 1.05, "gap_at_face_eV": 3.27, "filled_surface_states_above_valence_top_eV": 0.22, "tensile_surface_stress_averaged_over_directions_N_per_m": -0.1, "outer_atoms_move_out_from_slab_middle_A": {"Rb": -0.33}}, "ground_state": {"method": "r²SCAN+rVV10", "program": "dft", "energy_above_hull_meV_per_atom": 0, "magnetic_order": "none"}, "notes_on_the_results": {"notes": ["Another cut of this face gives 0.31 J/m²."]}, "run_times": {"this_property": ["The learned potential PET-OMat, first guess at the structure, which DFT may not use (24 atoms): 8 s on 4 vCPUs (AMD EPYC).", "The learned potential PET-OMat, screening and relaxations of candidate slabs, 3 runs (at most 128 atoms): from 98 s (1 face) to 6.8 min (14 faces) on 16 vCPUs, summing to 11 min.", "r²SCAN+rVV10 single point, 15 runs (cell with vacuum): from 13 s (24 atoms, 15 k-points) to 65 s (72 atoms, 10 k-points) on 16 vCPUs (AMD EPYC), summing to 8.2 min.", "r²SCAN+rVV10 single point, 4 runs (24 atoms): from 23 s (6 k-points, cell with vacuum) to 26 s (30 k-points) on 4 vCPUs (AMD EPYC), summing to 99 s.", "r²SCAN+rVV10 relaxation in a fixed cell, 10 runs (cell with vacuum): from 18 s (24 atoms, 8 k-points, 5 steps) to 62 s (72 atoms, 4 k-points, 6 steps) on 16 vCPUs (AMD EPYC), summing to 6.0 min.", "r²SCAN+rVV10 single point with band energies, 5 runs (cell with vacuum): from 65 s (48 atoms, 15 k-points, bands at 21 k-points) to 3.3 min (72 atoms, 10 k-points, bands at 21 k-points) on 16 vCPUs (AMD EPYC), summing to 11 min.", "r²SCAN+rVV10 single point with band energies, 2 runs (24 atoms, bands at 1 k-point): 17 s (10 k-points) and 21 s (18 k-points) on 4 vCPUs (AMD EPYC).", "HSE06 single point (24 atoms, 10 k-points): 18 s on 32 vCPUs (AMD EPYC).", "HSE06 single point, 5 runs (cell with vacuum): from 48 s (24 atoms, 6 k-points) to 1.7 min (48 atoms, 3 k-points) on 16 vCPUs (AMD EPYC), summing to 6.8 min.", "Together these used 12 vCPU-hours.", "These runs were for 5 cuts of its faces together."]}}